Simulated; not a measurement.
{"formula": "Ca2MgFe(CO3)4", "space_group": "P-1", "property": "band gap and magnetic moments under pressure", "method": {"name": "r²SCAN+U (U = 2.5 eV on Fe), from cells of slightly less and more volume with the shape and atoms relaxed, at 0 K", "program": "dft", "known_error": "In our tests of r²SCAN on nine mostly stiff crystals without moments, the gap's dE/d ln V was on average 1.0 eV from the measured one and its dE/dP 7 meV per GPa, though a soft crystal's error per GPa can be many times that, and those tests say nothing of a magnet's slopes."}, "notes": ["The remaining notes are on the crystal's structure and ground state.", "In our tests on oxides, the gap in r²SCAN with a U missed measured ones by 0.5 eV on average, and was about as often too wide as too narrow.", "r²SCAN+U can choose the wrong magnetic order, or give one to a crystal that really has none."], "caution": "The crystal's structure or ground state is in some doubt; see the notes after the results.", "structure": {"cell": {"a": 4.834, "b": 6.027, "c": 7.738, "alpha": 106.51, "beta": 90.07, "gamma": 90.61}, "sites": [["Ca", "1a", 0, 0, 0], ["Ca", "1h", 0.5, 0.5, 0.5], ["Mg", "1b", 0, 0, 0.5], ["Fe", "1e", 0.5, 0.5, 0], ["C", "2i", 0.0019, 0.4863, 0.755], ["C", "2i", 0.5004, 0.0125, 0.7413], ["O", "2i", 0.1137, 0.3449, 0.6172], ["O", "2i", 0.1543, 0.6169, 0.8805], ["O", "2i", 0.2355, 0.0032, 0.2737], ["O", "2i", 0.2624, 0.4963, 0.2351], ["O", "2i", 0.342, 0.8876, 0.6172], ["O", "2i", 0.3928, 0.1472, 0.8848]], "relaxed_in": "r²SCAN+U (U = 2.5 eV on Fe)", "starting_structure": "a calculated one from the Materials Project"}, "values": {"gap_slope_with_pressure_meV_per_GPa": -19.7, "gap_slope_with_log_volume_eV": 1.88, "least_direct_gap_slope_with_log_volume_eV": null, "log_moment_slope_with_log_volume": -0.01, "hydrostatic_bulk_modulus_GPa": 95.5}, "ground_state": {"method": "r²SCAN+U", "program": "dft", "energy_above_hull_meV_per_atom": 1, "band_gap_eV": 3.25, "magnetic_order": "ferromagnetic", "kind_of_order_is_decided_in_this_method": false}, "notes_on_the_results": {"notes": ["With 2% less and more volume (steps of 0.02 in ln V), and the shape and atoms relaxed, in the same magnetic order, the pressure changes by +2.00 and −1.82 GPa, which is a bulk modulus of 95.5 GPa. Each 1% of volume changes a by 0.21%, b by 0.52% and c by 0.38%, and the angles too.", "The r²SCAN+U gap changes by −39 meV when squeezed and by +36 meV when stretched, so dE/d ln V is 1.88 eV and dE/dP is −19.7 meV per GPa.", "The least direct gap is given no slope, since the cell folds the bands of a smaller one.", "The integral of the spin density's size, which is 0.20 μB per atom, changes by +0.01% when squeezed and by −0.01% when stretched, so d ln m/d ln V is −0.01. The net moment doesn't change.", "The remaining notes are on the crystal's structure and ground state.", "The magnetic order is undecided, since the lowest states are too close to rank with confidence.", "The gap depends on the order: in r²SCAN+U and on the same k-points, another state, with opposed spins and no net moment, has a gap that is 0.09 eV wider."]}, "run_times": {"this_property": ["r²SCAN+U relaxation in a fixed cell, 11 runs (20 atoms, 192 k-points, spin-polarised): from 52 s (2 steps) to 3.8 min (6 steps) on 16 vCPUs (AMD EPYC), summing to 26 min.", "r²SCAN+U single point with band energies, 3 runs (20 atoms, 192 k-points, bands at 95 k-points, spin-polarised): 38 to 69 s each on 16 vCPUs (AMD EPYC), summing to 2.6 min.", "Together these used 7.6 vCPU-hours."]}}